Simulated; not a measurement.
{"formula": "Y3NS2", "space_group": "P-3m1", "property": "optical response and colour of a metal", "method": {"name": "r²SCAN", "program": "dft", "known_error": "In our tests on 21 metals, its reflectance near 633 nm missed the measured one by 4 percentage points in the median, but by 19 to 28 in copper, TiN and AuAl₂, and in an earlier test by 38 in VN."}, "notes": ["The spectrum is that of independent particles, without local fields or spin–orbit coupling. The free electrons' damping isn't calculated, but taken as 0.1 eV. The transitions between bands are smeared by 0.1 eV, and their lifetimes, which would smooth peaks and dips, are left out.", "A reflectance is a flat surface's at normal incidence, and the colour is that of its mirror reflection in daylight. They and ε are means over polarisations. The film is free-standing and has that mean ε, and the sunlight is AM1.5G. The sphere is far smaller than the wavelength, and a value for a range is a mean over photon energy. The dip is the lowest clear local minimum from 390 to 750 nm, and its place is only rough.", "The lowest plasmon is taken as the first energy at which ε₁ rises through zero with an ε₂ under 2, or under 5 if that zero is sharp. The strongest peak of energy loss can lie far higher."], "structure": {"cell": {"a": 3.696, "c": 9.525}, "sites": [["Y", "1a", 0, 0, 0], ["Y", "2d", "1/3", "2/3", 0.3647], ["N", "1b", 0, 0, 0.5], ["S", "2d", "1/3", "2/3", 0.8211]], "relaxed_in": "r²SCAN", "starting_structure": "a calculated one from the Open Quantum Materials Database"}, "values": {"unscreened_plasma_energy_of_free_electrons_eV": 5.0, "least_unscreened_plasma_energy_over_polarisations_eV": 4.72, "polarisation_of_plasmon_and_onset": "along c", "lowest_plasmon_eV": 2.35, "interband_onset_eV": null, "width_of_clear_window_above_plasmon_eV": 0.34, "reflectance_percent": {"450 nm": 5, "550 nm": 48, "633 nm": 72, "650 nm": 75}, "permittivity_at_633_nm": {"ε1": -3.9, "ε2": 1.7}, "dip_in_reflectance": {"wavelength_nm": 460, "reflectance_percent": 5}, "interband_ε2": {"0.5 eV": 69, "0.75 eV": 24, "1 eV": 7.8, "1.25 eV": 3.7, "1.5 eV": 2.0, "2 eV": 1.4, "3 eV": 1.2, "5 eV": 5.0}, "plasmonic_quality_−ε1/ε2_at_633_nm": 2.2, "colour_CIELAB": {"L*": 74, "a*": 12, "b*": 73, "C*": 74}, "sunlight_absorbed_by_an_opaque_piece_percent": 34, "daylight_through_a_10_nm_film_percent": 85, "width_of_hyperbolic_range_eV": 0.0, "absorption_of_a_small_sphere_in_water_um2_per_um3": {"400 to 700 nm": 43, "700 to 1350 nm": 6.5}, "mean_interband_ε2_from_800_to_2500_nm": 18}, "ground_state": {"method": "r²SCAN", "program": "dft", "energy_above_hull_meV_per_atom": 37, "magnetic_order": "none"}, "notes_on_the_results": {"notes": ["The free electrons' plasma energy is 5.00 eV (4.7 across c and 5.5 along c). The plasmon is given for light polarised along c, where the crystal conducts best. With the transitions between bands, the lowest plasmon lies at 2.35 eV, where that polarisation's ε₁ rises through zero and ε₂, with the free electrons' part, is 1.1. By axis, the lowest plasmons are: 2.49 eV across c and 2.35 eV along c.", "Up to 8 eV, the mean ε₂ of the transitions between bands has a local peak of 72 at 0.5 eV. For light polarised along c, the ε₂ of the transitions between bands is already over 1 at 0.3 eV, the lowest energy that is looked at, so no onset is given. But it falls under 1 higher up. Counting only energies below 5 eV, it stays there longest from 1.40 eV, and that stretch ends at 1.99 eV. It stays under 1 from the plasmon up to 2.69 eV, which is a clear window of 0.34 eV.", "At 633 nm, depending on the polarisation, it reflects 73% across c and 69% along c, a contrast of 4 points.", "Between 0.5 and 5 eV, a small sphere of it in water absorbs with its most prominent peak at 2.06 eV, where its cross-section for each volume is 113 μm² per μm³ and ε is −3.4 + 1.7i for the polarisation that absorbs most. The sphere's plasmon needs ε₁ near −3.5 and a small ε₂.", "From 7.84 eV to 8 eV, the highest that is looked at, ε₁ is negative for one polarisation and positive for another, and that is the widest of several such stretches. But to count as hyperbolic it has to be larger in size than ε₂ in both, and no such range is 0.05 eV wide. Within that stretch it comes nearest at 7.96 eV, where ε is 1.8 + 7.3i across c and −0.21 + 7.4i along c."]}, "run_times": {"this_property": ["r²SCAN single point with independent-particle optics (6 atoms, 576 k-points, 75 bands, k·p interpolation between the k-points): 56 s on 4 vCPUs (Intel Xeon)."]}}